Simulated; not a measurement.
{"formula": "Zr2Ru", "space_group": "I4/mmm", "property": "relaxed structure and formation energy", "method": {"name": "r²SCAN", "program": "dft", "known_error": "On alloys and other crystals with few anions or none in our tests, it missed measured formation enthalpies by 0.05 eV per atom and volumes by 1.5% on average. Its competing phases and elements may have used any of our builds. Put on one zero, their energies agreed within 0.13 meV per atom in nine of ten, but about one magnetic run in fifty ended in another state."}, "notes": ["A learned potential took the relaxation's first steps, and DFT finished it. No distortion of lower symmetry was looked for, except any that an order of spins or orbitals brings, so the crystal may be unstable against one.", "The hull is built from a list of measured and predicted phases of these elements, in the same method. Most of those were relaxed by a learned potential and then loosely by DFT, which in a few left the potential's cell as it was.", "In our tests the cohesive energies of 22 transition metals missed by 0.4 eV per atom on average, and a compound carries its elements' errors in proportion.", "The states at the Fermi level are averaged over about 0.1 eV.", "The formation energy is relative to ω-Zr (lower in r²SCAN than its usual form) and hcp Ru."], "structure": {"cell": {"a": 3.289, "c": 10.577}, "sites": [["Zr", "4e", 0, 0, 0.3482], ["Ru", "2a", 0, 0, 0]], "relaxed_in": "r²SCAN", "before_relaxation": {"source": "a calculated one from the Open Quantum Materials Database", "space_group": "I4/mmm", "cell": {"a": 3.302, "c": 10.565}, "sites": [["Zr", "4e", 0, 0, 0.3475], ["Ru", "2a", 0, 0, 0]]}}, "values": {"formation_energy_eV_per_atom": -0.439, "energy_above_hull_meV_per_atom": 41, "cohesive_energy_eV_per_atom": 6.33, "band_gap_eV": 0.0, "states_at_fermi_level_per_eV_per_atom": 0.91, "unenhanced_sommerfeld_coefficient_mJ_per_K2_per_mol_of_atoms": 2.14, "density_g_per_cm3": 8.23, "volume_Å3_per_atom": 19.07, "magnetic_order": "none", "dimensions_of_bonding": 3, "is_polar": false, "nearest_neighbours_Å": {"Zr–Ru": 2.83}, "neighbours": {"Zr": "4 Ru at 2.83 Å and 9 Zr (4 at 3.12, 1 at 3.21 and 4 at 3.29 Å)", "Ru": "8 Zr at 2.83 Å and 4 Ru at 3.29 Å"}, "lowest_mixture_of_other_formulas": [{"formula": "ZrRu", "space_group": "Pm-3m", "share_of_atoms": 0.667, "formation_energy_eV_per_atom": -0.72, "structure_is_from": "the Materials Project"}, {"formula": "Zr", "share_of_atoms": 0.333}], "energy_above_that_mixture_meV_per_atom": 41}, "notes_on_the_results": {"notes": ["Another structure of this formula, one from Alexandria in space group P4/mmm, lies 19 meV per atom below the crystal. That structure has a formation energy of −0.458 eV per atom and 19.1 Å³ per atom, and is listed with 6 atoms in its primitive cell. On its own mesh of k-points, that structure's gap is zero in r²SCAN.", "No lower state came from starting with parallel or opposed spins."]}, "run_times": {"relaxation_and_ground_state": ["The learned potential PET-MAD, first guess at the structure, which DFT may not use (3 atoms): 11 s on 4 vCPUs (AMD EPYC).", "r²SCAN single point, 13 runs: from 5 s (3 atoms, 576 k-points, light settings) to 22 s (6 atoms, 288 k-points, spin-polarised, light settings) on 4 vCPUs (Intel Xeon), summing to 2.5 min.", "r²SCAN relaxation (3 atoms, 800 k-points, 6 steps): 11 s on 4 vCPUs (Intel Xeon).", "r²SCAN relaxation (3 atoms, 4,000 k-points, 5 steps): 13 s on 16 vCPUs (Intel Xeon).", "r²SCAN single point with band energies (3 atoms, 800 k-points, bands at 348 k-points): 14 s on 4 vCPUs (Intel Xeon).", "Together these used 16 vCPU-minutes."]}}